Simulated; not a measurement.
{"formula": "FeRh9Pt2", "space_group": "P4/mmm", "property": "electric field gradients and quadrupole couplings", "method": {"name": "r²SCAN", "program": "dft", "known_error": "These runs use the DFT code's usual PAW data, as the ground state did."}, "notes": ["The gradients are for atoms at rest. Vzz is the tensor's principal value of largest size. A site's number counts its element's sites in the structure's order.", "Spin–orbit coupling is left out, which can move the gradients at and beside Pt. In our tests it moved some heavy elements' by next to nothing, and Bi's in Bi₂Se₃ by over half.", "We haven't compared a gradient at Pt with measurement, so the known error doesn't cover it.", "The gradients are those of the magnetic state, whose order, uneven filling of the orbitals or slight distortion can give a site a gradient or an asymmetry that the structure's symmetry forbids. Where it makes a site's atoms differ, the largest is given.", "The remaining notes are on the crystal's structure and ground state.", "r²SCAN puts the magnetic metals Cr, Fe and Co too low in energy beside many of their compounds, so one that has been made can seem unstable, most of all where that element is among its competing phases.", "r²SCAN can give a metal moments that are too large, or that the real one lacks, and can choose the wrong order."], "caution": "Some of these results are doubtful; see the notes after them.", "structure": {"cell": {"a": 3.819, "c": 11.438}, "sites": [["Fe", "1a", 0, 0, 0], ["Rh", "1c", 0.5, 0.5, 0], ["Rh", "2e", 0, 0.5, 0.5], ["Rh", "2h", 0.5, 0.5, 0.3308], ["Rh", "4i", 0, 0.5, 0.1621], ["Pt", "2g", 0, 0, 0.334]], "relaxed_in": "r²SCAN", "starting_structure": "a calculated one from the Alexandria database"}, "values": {"sites": {"Fe": {"Vzz_1e21_V_per_m2": -0.97, "asymmetry": 0.0}, "Rh1": {"Vzz_1e21_V_per_m2": null}, "Rh2": {"Vzz_1e21_V_per_m2": null}, "Rh3": {"Vzz_1e21_V_per_m2": null}, "Rh4": {"Vzz_1e21_V_per_m2": 0.73, "asymmetry": 0.12}, "Pt": {"Vzz_1e21_V_per_m2": 0.7, "asymmetry": 0.0, "Vzz_axis": "along c"}}}, "ground_state": {"method": "r²SCAN", "program": "dft", "energy_above_hull_meV_per_atom": 43, "magnetic_order": "ferromagnetic"}, "notes_on_the_results": {"notes": ["In 10²¹ V/m², Vzz comes out as −0.38 (asymmetry 0.00) at Rh1, −0.57 (asymmetry 0.44) at Rh2 and +0.15 (asymmetry 0.00) at Rh3. That isn't given as a value, since it changes much with the k-points.", "By Löwdin's projections in the DFT code, Pt's d orbitals hold 8.82 electrons, and dxy + dx²−y² − (dxz + dyz)/2 − dz² is 0.00, with z along the axis of Vzz. These counts move charge from anions to cations, so they compare only between sites with like neighbours, and to about 0.03 electron. A positive imbalance makes Vzz more positive, but uneven p orbitals, which aren't counted, often outweigh it.", "The gradient at Pt is what is left of large parts that cancel.", "At Fe and Rh4, a coarser mesh of k-points may change the gradient by up to a quarter, or by 0.04 × 10²¹ V/m² where it is small."]}, "run_times": {"this_property": ["r²SCAN single point with electric field gradients (12 atoms, 1,152 k-points, spin-polarised): 54 s on 16 vCPUs (Intel Xeon).", "r²SCAN single point with electric field gradients on a coarser k-mesh as a check (12 atoms, 486 k-points, spin-polarised): 1.8 min on 4 vCPUs (Intel Xeon).", "r²SCAN single point (12 atoms, 800 k-points, spin-polarised): 2.1 min on 16 vCPUs (Intel Xeon).", "Together these used 56 vCPU-minutes."]}}